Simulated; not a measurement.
{"formula": "CoNi2Ir", "space_group": "P2/m", "property": "Bader charges", "method": {"name": "r²SCAN, with Bader's analysis of the density", "program": "our DFT code", "known_error": "In our tests on over 100 crystals, our DFT code's and VASP's mean charges of an element differed by 0.01 e in the median, and by about 0.3 e at most, in perchlorates, where our DFT code's match a calculation with all the electrons."}, "notes": ["A Bader charge is not an oxidation state: in a salt it's usually smaller, and in an alloy it also counts how the atoms share the space.", "Our own script averages the atoms' charges, and gives any maximum of the density on a bond between two like atoms of a non-metal or metalloid to those atoms.", "Electrons between the atoms, as in an electride, count as an atom's unless the density has a maximum there.", "The values leave out spin–orbit coupling.", "The remaining notes are on the crystal's structure and ground state.", "r²SCAN puts the magnetic metals Cr, Fe and Co too low in energy beside many of their compounds, so one that has been made can seem unstable, most of all where that element is among its competing phases.", "r²SCAN can give a metal moments that are too large, or that the real one lacks, and can choose the wrong order."], "structure": {"cell": {"a": 4.371, "b": 2.581, "c": 4.383, "beta": 108.24}, "sites": [["Co", "1a", 0, 0, 0], ["Ni", "1f", 0, 0.5, 0.5], ["Ni", "1g", 0.5, 0, 0.5], ["Ir", "1e", 0.5, 0.5, 0]], "relaxed_in": "r²SCAN", "starting_structure": "a calculated one from the Alexandria database"}, "values": {"mean_charges_e": {"Co": 0.34, "Ni": 0.11, "Ir": -0.56}, "mean_basin_volumes_Å3": {"Co": 10.1, "Ni": 10.5, "Ir": 15.8}}, "ground_state": {"method": "r²SCAN", "program": "our DFT code", "energy_above_hull_meV_per_atom": 43, "magnetic_order": "ferromagnetic"}, "run_times": {"this_property": ["Our DFT code, r²SCAN single point with Bader charges (4 atoms, 4,290 k-points, spin-polarised): 44 s on 16 vCPUs (AMD EPYC)."]}}